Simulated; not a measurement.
{"formula": "RbSc5Te8", "space_group": "C2/m", "property": "spin–orbit splittings at the band edges", "method": {"name": "r²SCAN with spin–orbit coupling", "program": "dft", "known_error": "In our tests on 11 semiconductors with no atom heavier than tellurium, r²SCAN's split-off energies were typically 5% under the measured ones (in Carrier and Wei, arXiv:cond-mat/0403409), while its gaps are usually too narrow, and its spin splittings have had only one test against measurement (Sakano et al., arXiv:1205.3005)."}, "notes": ["The bands, and so the gap, were made self-consistent with spin–orbit coupling, with no atom moved.", "The crystal has an inversion, which with time reversal keeps every level twofold, so no band's spins are split.", "Coordinates of k are in the reciprocal axes of the conventional cell.", "The remaining notes are on the crystal's structure and ground state.", "Without spin–orbit coupling, a narrow gap in r²SCAN+rVV10 of a compound of Sb, Te, Hg or Tl can be too wide as well as too narrow.", "With spin–orbit coupling a gap in r²SCAN+rVV10 is usually too narrow, so it needn't be nearer the real one than the gap without."], "structure": {"cell": {"a": 21.342, "b": 4.149, "c": 10.239, "beta": 104.3}, "sites": [["Rb", "2a", 0, 0, 0], ["Sc", "2d", 0, 0.5, 0.5], ["Sc", "4i", 0.1557, 0, 0.4766], ["Sc", "4i", 0.2052, 0, 0.845], ["Te", "4i", 0.0749, 0, 0.6659], ["Te", "4i", 0.2623, 0, 0.3415], ["Te", "4i", 0.3361, 0, 0.0015], ["Te", "4i", 0.4156, 0, 0.6865]], "relaxed_in": "r²SCAN+rVV10", "starting_structure": "a calculated one from the Materials Project"}, "values": {"r²SCAN_gap_without_the_coupling_eV": 0.6, "r²SCAN_gap_with_the_coupling_eV": 0.36, "valence_top_at": "Γ", "conduction_bottom_at": "zone-boundary point k = (0.5, 0.5, −0.5)", "valence_split_off_energy_eV": 0.81, "valence_spin_splitting_meV": 0, "valence_spin_splitting_coefficient_α_eV_Å": 0, "conduction_spin_splitting_meV": 0, "conduction_spin_splitting_coefficient_α_eV_Å": 0}, "ground_state": {"method": "r²SCAN+rVV10", "program": "dft", "energy_above_hull_meV_per_atom": 0, "magnetic_order": "none"}, "notes_on_the_results": {"notes": ["Without the coupling, the valence edge at Γ has three levels within 175 meV. With it, the second pair of levels there lies 131 meV lower than the first, and the third 885 meV lower. That fits one threefold level which the crystal field has split, with a split-off energy of 810 meV, though the levels' orbitals weren't examined.", "Without the coupling, the conduction edge isn't a threefold level that lies clear of the other bands, so it gets no split-off energy."]}, "run_times": {"this_property": ["r²SCAN single point (14 atoms, 24 k-points): 12 s on 4 vCPUs (AMD EPYC).", "r²SCAN single point (14 atoms, 108 k-points): 9 s on 16 vCPUs (AMD EPYC).", "r²SCAN single point with band energies, 3 runs (14 atoms, 60 k-points): from 11 s (bands at 22 k-points) to 23 s (bands at 131 k-points) on 16 vCPUs (AMD EPYC), summing to 47 s.", "r²SCAN+SOC single point with band energies (14 atoms, 60 k-points, with a search for the band edges over many further k-points): 40 s on 16 vCPUs (AMD EPYC).", "Together these used 26 vCPU-minutes."]}}